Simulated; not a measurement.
{"formula": "LaAuZn", "space_group": "Pnma", "property": "Bader charges", "method": {"name": "r²SCAN, with Bader's analysis of the density", "program": "our DFT code", "known_error": "In our tests on over 100 crystals, our DFT code's and VASP's mean charges of an element differed by 0.01 e in the median, and by about 0.3 e at most, in perchlorates, where our DFT code's match a calculation with all the electrons."}, "notes": ["A Bader charge is not an oxidation state: in a salt it's usually smaller, and in an alloy it also counts how the atoms share the space.", "Our own script averages the atoms' charges, and gives any maximum of the density on a bond between two like atoms of a non-metal or metalloid to those atoms.", "Electrons between the atoms, as in an electride, count as an atom's unless the density has a maximum there.", "The values leave out spin–orbit coupling."], "caution": "The crystal's structure or ground state is in some doubt; see the notes after the results.", "structure": {"cell": {"a": 7.397, "b": 4.644, "c": 7.961}, "sites": [["La", "4c", 0.0084, 0.25, 0.2159], ["Au", "4c", 0.2831, 0.25, 0.9126], ["Zn", "4c", 0.1938, 0.25, 0.581]], "relaxed_in": "r²SCAN", "starting_structure": "a calculated one from the Open Quantum Materials Database"}, "values": {"mean_charges_e": {"La": 1.5, "Au": -1.4, "Zn": -0.11}, "mean_basin_volumes_Å3": {"La": 22.4, "Au": 28.3, "Zn": 17.7}}, "ground_state": {"method": "r²SCAN", "program": "our DFT code", "energy_above_hull_meV_per_atom": 0, "magnetic_order": "none"}, "notes_on_the_results": {"notes": ["The remaining notes are on the crystal's structure and ground state.", "Learned potentials relaxed some other structures of this formula and put them higher, and DFT didn't calculate them, so one may still be lower."]}, "run_times": {"this_property": ["Our DFT code, r²SCAN single point with Bader charges (12 atoms, 320 k-points): 15 s on 16 vCPUs (AMD EPYC)."]}}